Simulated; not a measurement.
{"formula": "LaTaON2", "space_group": "Fmmm", "property": "band gap under pressure", "method": {"name": "r²SCAN, from cells of slightly less and more volume with the shape and atoms relaxed, at 0 K", "program": "dft", "known_error": "In our tests of r²SCAN on nine mostly stiff crystals without moments, the gap's dE/d ln V was on average 1.0 eV from the measured one and its dE/dP 7 meV per GPa, though a soft crystal's error per GPa can be many times that."}, "notes": ["The slopes leave out spin–orbit coupling, which can change them."], "caution": "Some of these results are doubtful; see the notes after them.", "structure": {"cell": {"a": 7.91, "b": 8.031, "c": 8.268}, "sites": [["La", "8i", 0, 0, 0.2459], ["Ta", "8e", 0.25, 0.25, 0], ["O", "8h", 0, 0.3103, 0], ["N", "8f", 0.25, 0.25, 0.25], ["N", "8g", 0.1901, 0, 0]], "relaxed_in": "r²SCAN", "starting_structure": "a calculated one from the Materials Project"}, "values": {"gap_slope_with_pressure_meV_per_GPa": null, "gap_slope_with_log_volume_eV": null, "least_direct_gap_slope_with_log_volume_eV": null, "hydrostatic_bulk_modulus_GPa": 226}, "ground_state": {"method": "r²SCAN", "program": "dft", "energy_above_hull_meV_per_atom": 50, "band_gap_eV": 0.99, "band_gap_with_spin_orbit_eV": 0.98, "magnetic_order": "none"}, "notes_on_the_results": {"notes": ["With 2% less and more volume (steps of 0.02 in ln V), and the shape and atoms relaxed, the pressure changes by +4.71 and −4.33 GPa, which is a bulk modulus of 226 GPa. Each 1% of volume changes a by 0.37%, b by 0.38% and c by 0.24%.", "The r²SCAN gap changes by −5 meV when squeezed and by −17 meV when stretched. Those make no single slope. The squeezed side alone gives a dE/d ln V of 0.25 eV and the stretched side −0.83, and neither counts as a result.", "The least direct gap changes by +11 meV when squeezed and by −35 meV when stretched. Those make no single slope. The squeezed side alone gives a dE/d ln V of −0.53 eV and the stretched side −1.75, and neither counts as a result.", "Its elastic constants didn't settle whether the structure is mechanically stable, and these results are for it with its symmetry kept.", "The remaining notes are on the crystal's structure and ground state.", "The crystal's relaxation began in space group C2/m with 10 atoms in the primitive cell, and ended within 0.03 Å of the higher symmetry of space group Fmmm.", "The crystal lies 50 meV per atom above another structure of this formula, one from OQMD in space group P1.", "At its size, the gap in r²SCAN is typically 20 to 40% too narrow, by our tests, and can be under half the real one."]}, "run_times": {"this_property": ["r²SCAN relaxation in a fixed cell, 6 runs (10 atoms, 7×7×7 k-mesh): from 5 s (1 step) to 17 s (5 steps) on 16 vCPUs, summing to 72 s.", "r²SCAN single point with band energies, 3 runs (10 atoms): from 6 s (4×4×4 k-mesh, bands at 43 k-points) to 34 s (6×6×6 k-mesh, bands at 52 k-points) on 4 vCPUs, summing to 61 s.", "Together these used 23 vCPU-minutes."]}}